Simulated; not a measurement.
{"formula": "NpIrSn", "space_group": "Amm2", "property": "Mössbauer parameters", "of": {"nucleus": "193Ir"}, "method": {"name": "r²SCAN", "program": "dft", "known_error": "These runs use the DFT code's usual PAW data, as the ground state did."}, "notes": ["The hyperfine field rests on the calculated magnetic order, leaves out its orbital and dipolar parts, which can be as large, and isn't given as a value. It has hardly been tested at this nucleus, and may be several times off.", "Spin–orbit coupling is left out, which can move the gradients at and beside Np, Ir and Sn. In our tests it moved some heavy elements' by next to nothing, and Bi's in Bi₂Se₃ by over half.", "The gradients are those of the magnetic state, whose order, uneven filling of the orbitals or slight distortion can give a site a gradient or an asymmetry that the structure's symmetry forbids.", "The remaining notes are on the crystal's structure and ground state.", "A partly filled 5f shell has several states in r²SCAN, and a calculation can end in one that is up to 0.1 eV per atom above the lowest, with another gap and another ranking of the magnetic orders. In our tests, r²SCAN's volumes for metals with moments on uranium, plutonium or americium ran from 6% too small to 15% too large. An order of the 5f electrons can distort a crystal far more here than it really does: in our tests it strained a cubic one by 3.5%.", "The ground state's moments on neptunium are the spins alone, without the orbital moments that spin–orbit coupling brings. The real moments on neptunium, and their order, may be quite different, and in many such metals they vanish.", "DFT can miss strong correlation in the 5f bands of neptunium, so the real states at the Fermi level may be quite different.", "r²SCAN can give a metal moments that are too large, or that the real one lacks, and can choose the wrong order."], "structure": {"cell": {"a": 4.072, "b": 12.774, "c": 7.478}, "sites": [["Np", "2a", 0, 0, 0], ["Np", "4d", 0, 0.2049, 0.3635], ["Ir", "2a", 0, 0, 0.5845], ["Ir", "4e", 0.5, 0.1573, 0.0732], ["Sn", "2b", 0.5, 0, 0.3341], ["Sn", "4e", 0.5, 0.1285, 0.7024]], "relaxed_in": "r²SCAN", "starting_structure": "a calculated one from the Materials Project"}, "values": {"sites": {"Ir1": {"isomer_shift_mm_per_s": 0.2, "quadrupole_splitting_mm_per_s": 0.95, "Vzz_1e21_V_per_m2": 6.11, "asymmetry": 0.27, "Vzz_axis": "along a", "contact_hyperfine_field_T": null}, "Ir2": {"isomer_shift_mm_per_s": 1.32, "quadrupole_splitting_mm_per_s": 5.75, "Vzz_1e21_V_per_m2": 36.4, "asymmetry": 0.38, "Vzz_axis": "along a", "contact_hyperfine_field_T": null}}, "mean_isomer_shift_mm_per_s": 0.95}, "ground_state": {"method": "r²SCAN", "program": "dft", "energy_above_hull_meV_per_atom": 0, "magnetic_order": "antiferromagnetic", "kind_of_order_is_decided_in_this_method": false}, "notes_on_the_results": {"notes": ["The parameters are for atoms at rest. Velocities are for the γ ray of 73 keV. The splitting has the sign of eQVzz, for the ground level's tabulated quadrupole moment Q of +751 mb (Stone, IAEA, INDC(NDS)-0833, 2021). A site's number counts its element's sites in the structure's order.", "At Ir1 the calculation gives a contact hyperfine field of size 7.7 T.", "At Ir2 the calculation gives a contact hyperfine field of zero.", "By Löwdin's projections in the DFT code, Ir1's d orbitals hold 8.09 electrons, and dxy + dx²−y² − (dxz + dyz)/2 − dz² is +0.10, with z along the axis of Vzz; Ir2's d orbitals hold 8.01 electrons, and dxy + dx²−y² − (dxz + dyz)/2 − dz² is +0.01, with z along the axis of Vzz. These counts move charge from anions to cations, so they compare only between sites with like neighbours, and to about 0.03 electron. A positive imbalance makes Vzz more positive, but uneven p orbitals, which aren't counted, often outweigh it.", "The isomer shift is against Ir metal, from the density at the nucleus by a straight line that is fitted to the measured shifts of 7 sites. So few sites make the known error itself unsure, and five of them are complex ions, which we calculated in salts of our own choice.", "The remaining notes are on the crystal's structure and ground state.", "The crystal's relaxation began in space group P-62m with 9 atoms in the primitive cell, and didn't keep that symmetry."]}, "run_times": {"this_property": ["r²SCAN single point with electric field gradients (18 atoms, 504 k-points, spin-polarised): 16 min on 16 vCPUs (Intel Xeon).", "r²SCAN single point with electric field gradients on a coarser k-mesh as a check (18 atoms, 240 k-points, spin-polarised): 7.9 min on 16 vCPUs (Intel Xeon).", "r²SCAN single point (18 atoms, 240 k-points, spin-polarised): 3.6 min on 16 vCPUs (AMD EPYC).", "Together these used 7.2 vCPU-hours."]}}